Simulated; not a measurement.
{"formula": "RbNa2Sn2Br7", "space_group": "Imm2", "property": "band gap", "method": {"name": "HSE06, without phonons or spin–orbit coupling, but for the values that name the coupling", "program": "dft", "known_error": "In our tests on 31 oxides and halides of Zn, Cd, Ga, In, Ge, Sn or Sb, HSE06's gap was nearly always narrower than the measured one, by 0.55 eV on average."}, "notes": ["The change that spin–orbit coupling makes to the gap is from HSE06 made self-consistent with it.", "If this is a halide perovskite, its gap with the coupling is far too narrow: in our tests by 0.5 eV with germanium, and in static cubic cells by 1.1 to 2.1 with tin and 1.5 with lead.", "Coordinates of k are in the reciprocal axes of the conventional cell."], "caution": "The crystal's structure or ground state is in some doubt; see the notes after the results.", "values": {"band_gap_eV": 1.57, "gap_type": "direct", "valence_top_at": "zone-boundary point k = (0.5, 0, 0.5)", "conduction_bottom_at": "zone-boundary point k = (0.5, 0, 0.5)", "least_direct_gap_eV": 1.57, "band_gap_with_spin_orbit_eV": 1.38, "least_direct_gap_with_spin_orbit_eV": 1.38}, "structure": {"cell": {"a": 5.845, "b": 22.911, "c": 5.876}, "sites": [["Rb", "2a", 0, 0, 0], ["Na", "4d", 0, 0.2504, 0.476], ["Sn", "4d", 0, 0.3765, 0.9745], ["Br", "2b", 0, 0.5, 0.9401], ["Br", "4d", 0, 0.1181, 0.4718], ["Br", "4d", 0, 0.2453, 0.977], ["Br", "4d", 0, 0.3828, 0.4502]], "relaxed_in": "r²SCAN+rVV10", "starting_structure": "a calculated one from the Alexandria database"}, "ground_state": {"method": "r²SCAN+rVV10", "program": "dft", "energy_above_hull_meV_per_atom": 49, "band_gap_eV": 1.27, "band_gap_with_spin_orbit_eV": 1.09, "magnetic_order": "none"}, "notes_on_the_results": {"notes": ["The remaining notes are on the crystal's structure and ground state.", "The crystal's relaxation moved far from the starting structure."]}, "run_times": {"this_property": ["HSE06 single point with band energies (12 atoms, 64 k-points, bands at 1 k-point): 30 s on 32 vCPUs (Intel Xeon).", "HSE06 single point with band energies (12 atoms, 9 k-points, bands at 2 k-points): 13 s on 16 vCPUs (Intel Xeon).", "HSE06+SOC single point with band energies (12 atoms, 9 k-points, bands at 2 k-points): 55 s on 16 vCPUs (AMD EPYC).", "Together these used 34 vCPU-minutes."]}}